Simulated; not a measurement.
{"formula": "La12Co5Zn", "space_group": "Immm", "property": "Bader charges", "method": {"name": "r²SCAN, with Bader's analysis of the density", "program": "our DFT code", "known_error": "In our tests on over 100 crystals, our DFT code's and VASP's mean charges of an element differed by 0.01 e in the median, and by about 0.3 e at most, in perchlorates, where our DFT code's match a calculation with all the electrons."}, "notes": ["Sites are numbered by element in the order of the structure's list, and are given only where an element's atoms differ by 0.05 e or more.", "A Bader charge is not an oxidation state: in a salt it's usually smaller, and in an alloy it also counts how the atoms share the space.", "Our own script averages the atoms' charges, and gives any maximum of the density on a bond between two like atoms of a non-metal or metalloid to those atoms.", "Electrons between the atoms, as in an electride, count as an atom's unless the density has a maximum there.", "The remaining notes are on the crystal's structure and ground state.", "r²SCAN puts the magnetic metals Cr, Fe and Co too low in energy beside many of their compounds, so one that has been made can seem unstable, most of all where that element is among its competing phases.", "r²SCAN can give a metal moments that are too large, or that the real one lacks, and can choose the wrong order."], "caution": "The crystal's structure or ground state is in some doubt; see the notes after the results.", "values": {"mean_charges_e": {"La": 0.72, "Co": -1.43, "Zn": -1.51}, "charges_of_unlike_sites_e": {"La1": 0.52, "La2": 0.77, "La3": 0.87, "Co1": -1.44, "Co2": -1.38, "Co3": -1.46}, "mean_basin_volumes_Å3": {"La": 28.6, "Co": 23.2, "Zn": 35.9}}, "structure": {"cell": {"a": 9.486, "b": 10.041, "c": 10.404}, "sites": [["La", "8l", 0, 0.1908, 0.2133], ["La", "8m", 0.313, 0, 0.3323], ["La", "8n", 0.3026, 0.1712, 0], ["Co", "2a", 0, 0, 0], ["Co", "4g", 0, 0.3108, 0], ["Co", "4j", 0.5, 0, 0.1448], ["Zn", "2c", 0.5, 0.5, 0]], "relaxed_in": "r²SCAN", "starting_structure": "a calculated one from the Alexandria database"}, "ground_state": {"method": "r²SCAN", "program": "our DFT code", "energy_above_hull_meV_per_atom": 44, "magnetic_order": "antiferromagnetic", "kind_of_order_is_decided_in_this_method": false}, "notes_on_the_results": {"notes": ["The remaining notes are on the crystal's structure and ground state.", "The crystal's relaxation moved far from the starting structure.", "The magnetic order is undecided, since the lowest states are too close to rank with confidence."]}, "run_times": {"this_property": ["Our DFT code, r²SCAN single point with Bader charges (36 atoms, 96 k-points, spin-polarised): 7.9 min on 16 vCPUs (AMD EPYC)."]}}